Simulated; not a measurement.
{"formula": "TiTaZn", "space_group": "Cmme", "property": "electric field gradients and quadrupole couplings", "method": {"name": "r²SCAN", "program": "dft", "known_error": "In our tests on 74 crystals, none a known magnet or with a U, 83 quadrupole couplings lay typically 10% from the measured ones, but small ones can be far off, and in four salts with nearly degenerate d orbitals Fe's Mössbauer splittings were mostly 1.6 to 3 times too large."}, "notes": ["The gradients are for atoms at rest. Vzz is the tensor's principal value of largest size. A coupling is the size of eQVzz/h, for the isotope's tabulated quadrupole moment Q (Stone, IAEA, INDC(NDS)-0833, 2021).", "Spin–orbit coupling is left out, which can move the gradients at and beside Ta. In our tests it moved some heavy elements' by next to nothing, and Bi's in Bi₂Se₃ by over half.", "The gradients are those of the magnetic state, whose order, uneven filling of the orbitals or slight distortion can give a site a gradient or an asymmetry that the structure's symmetry forbids. Where it makes a site's atoms differ, the largest is given. An NQR line leaves out the hyperfine field of that order, which would split it.", "The remaining notes are on the crystal's structure and ground state.", "r²SCAN can give a metal moments that are too large, or that the real one lacks, and can choose the wrong order."], "caution": "Some of these results are doubtful; see the notes after them.", "values": {"sites": {"Ti": {"Vzz_1e21_V_per_m2": 1.34, "asymmetry": 0.69, "isotope": "49Ti", "quadrupole_coupling_size_MHz": 8.02, "highest_NQR_line_MHz": 1.63}, "Ta": {"Vzz_1e21_V_per_m2": -14.4, "asymmetry": 0.13, "isotope": "181Ta", "quadrupole_coupling_size_MHz": 1103, "highest_NQR_line_MHz": 236}, "Zn": {"Vzz_1e21_V_per_m2": -3.29, "asymmetry": 0.33, "Vzz_axis": "along c", "isotope": "67Zn", "quadrupole_coupling_size_MHz": 9.71, "highest_NQR_line_MHz": 2.85}}}, "structure": {"cell": {"a": 3.605, "b": 4.204, "c": 13.047}, "sites": [["Ti", "4g", 0, 0.25, 0.2323], ["Ta", "4g", 0, 0.25, 0.5928], ["Zn", "4g", 0, 0.25, 0.9271]], "relaxed_in": "r²SCAN", "starting_structure": "a calculated one from the Alexandria database"}, "ground_state": {"method": "r²SCAN", "program": "dft", "energy_above_hull_meV_per_atom": 121, "magnetic_order": "antiferromagnetic", "kind_of_order_is_decided_in_this_method": false}, "notes_on_the_results": {"notes": ["At Ti and Ta, a coarser mesh of k-points may change the gradient by up to a quarter, or by 0.04 × 10²¹ V/m² where it is small.", "The remaining notes are on the crystal's structure and ground state.", "The crystal's relaxation began in space group Aem2 with 6 atoms in the primitive cell, and ended within 0.03 Å of the higher symmetry of space group Cmme.", "The magnetic order is undecided, since the lowest states are too close to rank with confidence."]}, "run_times": {"this_property": ["r²SCAN single point with electric field gradients, 2 runs (6 atoms, spin-polarised): 93 s (4,232 k-points) and 93 s (1,944 k-points) on 16 vCPUs."]}}